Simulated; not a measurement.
{"formula": "La3YIn", "space_group": "Cmcm", "property": "plasma frequency and Fermi velocity", "method": {"name": "r²SCAN", "program": "The DFT code and BoltzTraP2 26.3.1", "known_error": "In our tests on 28 metals, its plasma frequencies missed the measured ones by 13% in the median and were mostly too high, most of all in the magnets Fe and FeSn, at 1.7 and 2.6 times the measured."}, "notes": ["BoltzTraP2 interpolated the bands from 1974 irreducible k-points. The sums over the Fermi surface are at 300 K, without spin–orbit coupling. The plasma frequency is Drude's, unscreened. All electrons are taken to have one mean free path λ, which isn't calculated. Correlations that make electrons heavier are left out."], "structure": {"cell": {"a": 4.891, "b": 27.085, "c": 4.905}, "sites": [["La", "4c", 0, 0.0515, 0.25], ["La", "4c", 0, 0.2522, 0.25], ["La", "4c", 0, 0.4398, 0.25], ["Y", "4c", 0, 0.6523, 0.25], ["In", "4c", 0, 0.8467, 0.25]], "relaxed_in": "r²SCAN", "starting_structure": "a calculated one from the Alexandria database"}, "values": {"plasma_frequency_eV": 3.22, "rms_fermi_velocity_1e5_m_per_s": 3.04, "resistivity_times_mean_free_path_1e-16_ohm_m2": 15.6, "lowest_plasma_frequency_eV": 2.82, "highest_plasma_frequency_eV": 3.7, "resistivity_times_mean_free_path_along_best_axis_1e-16_ohm_m2": 11.8, "resistivity_times_mean_free_path_along_worst_axis_1e-16_ohm_m2": 20.6}, "ground_state": {"method": "r²SCAN", "program": "dft", "energy_above_hull_meV_per_atom": 60, "magnetic_order": "none"}, "notes_on_the_results": {"notes": ["The plasma frequency is 3.70 eV along c, 3.09 along a and 2.82 along b, with a root mean square of 3.22. On their own k-mesh, these sums have 1.40 states per eV and atom at the Fermi level.", "The resistivity times λ is 11.8 × 10⁻¹⁶ Ω m² along c, 17.0 along a and 20.6 along b, with a harmonic mean of 15.6."]}, "run_times": {"this_property": ["r²SCAN single point with band energies, 9 runs (10 atoms, 160 k-points): from 11 s (bands at 60 k-points) to 75 s (bands at 1,974 k-points) on 16 vCPUs (AMD EPYC), summing to 4.7 min.", "BoltzTraP2, band interpolation and Boltzmann transport, 5 runs (10 atoms, 10 bands): from 3 s (60 irreducible k-points) to 21 s (1,974 irreducible k-points) on 4 vCPUs (AMD EPYC), summing to 36 s.", "Together these used 77 vCPU-minutes."]}}